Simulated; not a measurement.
{"material": "amorphous Ta₀.₈Sc₀.₂O₂.₃ on 4H-SiC", "family": "amorphous insulators on GaN and silicon carbide", "design": {"channel": "4H-SiC", "host": "Ta", "guest": "Sc", "share": 0.2, "nitrogen": 0}, "what": "one cell of amorphous Ta₀.₈Sc₀.₂O₂.₃", "formula": "Sc6Ta24O69", "method": "Quenched from the melt with the learned potential PET-MAD, which also gave the vibrations, and relaxed with its cell in r²SCAN (our DFT code). The gap with vibrations is from one snapshot, so its difference from the gap at rest is noisy. A gap is at Γ. It passes over one filled level for every 20 anions, and up to as many empty ones that are spread over fewer than ten atoms. The optical permittivity is from r²SCAN in VASP.", "check_against_measurements": {"summary": "Barriers for holes were compared with 18 photoemission values from three groups, mostly of simple oxides on GaN. A change of insulator within one group's values was 0.63 eV off, against 1.03 eV for predicting no change, but among the metal oxides alone it was hardly better than predicting no change. Barriers for electrons failed the same check (1.6 eV off, no better than no change), and oxynitrides, the interface's own dipole and the other properties are unchecked.", "properties": {"barrier for holes": {"bar": "missed, with an error in a change of 0.63 eV, where 0.5 was allowed and predicting no change gives 1.03", "least_change_taken_as_resolved": "0.65 eV"}}, "failed": {"barrier for electrons": "an error in a change of 1.63 eV, against a bar of 0.50 and 1.60 for predicting no change"}}, "known_limit": "Against 12 measured cases on GaN and SiC, ten of this method's conduction edges were within about 0.8 eV, as often high as low. MgO's was about 3 eV too low, and that of an oxide of Al and Ti 1.5 eV too high. So a change in the barrier for electrons between insulators was no better than predicting none.", "caveats": ["By our own rule, a cell is partly crystallised if its cations' strongest Bragg peak is over half a perfect crystal's. Glassy ones have 0.15 to 0.4 of it, and some lie between.", "The hybrid's gaps of these glasses can miss those of real films by about 2 eV either way. Silica's is 9.9 eV against a measured 8.9 (Afanas'ev and Stesmans, 2000), and MgO's barriers on GaN are 2.3 eV for holes and 0.1 for electrons, against a measured 1.2 and 2.8 (Supardan and colleagues, 2019)."], "quench_ps": 13.8, "partly_crystallised": false, "density_g_cm3": 6.442, "optical_permittivity_zz": 3.872, "gap_ev": {"r2scan": 4.066, "hse06": 5.133, "dielectric_dependent_pbe0": 5.978, "dielectric_dependent_pbe0_with_vibrations": 5.623}, "cations": {"Sc": {"anions_around": 6.0, "median_bond_angstrom": 2.114}, "Ta": {"anions_around": 5.417, "median_bond_angstrom": 1.947}}, "largest_force_left_ev_angstrom": 0.112, "structure_from_learned_potential": {"lattice_angstrom": [[11.339, 0.0, 0.0], [0.0, 11.339, 0.0], [0.0, 0.0, 11.339]], "sites_fractional": [["Sc", 0.4954, 0.0824, 0.1642], ["Ta", 0.322, 0.4243, 0.4592], ["Sc", 0.677, 0.832, 0.1663], ["Ta", 0.7761, 0.308, 0.9389], ["Ta", 0.3447, 0.113, 0.5731], ["O", 0.4685, 0.4858, 0.0808], ["O", 0.837, 0.5891, 0.8198], ["Ta", 0.1188, 0.912, 0.4877], ["O", 0.4461, 0.7071, 0.691], ["O", 0.8238, 0.9244, 0.1054], ["O", 0.1066, 0.157, 0.1239], ["O", 0.9341, 0.3672, 0.9185], ["O", 0.7148, 0.1383, 0.9559], ["Ta", 0.3159, 0.4677, 0.1354], ["O", 0.1921, 0.5204, 0.4367], ["O", 0.4888, 0.8841, 0.8467], ["O", 0.9859, 0.4284, 0.1305], ["O", 0.6565, 0.2759, 0.5663], ["O", 0.3034, 0.836, 0.2314], ["O", 0.2443, 0.612, 0.1314], ["O", 0.4712, 0.2702, 0.72], ["O", 0.5566, 0.6933, 0.2193], ["Sc", 0.6326, 0.5513, 0.1174], ["O", 0.6602, 0.1367, 0.2121], ["Ta", 0.3008, 0.9612, 0.8541], ["O", 0.7738, 0.8245, 0.3125], ["Ta", 0.9134, 0.5381, 0.2311], ["Ta", 0.9755, 0.9016, 0.7503], ["O", 0.7515, 0.5301, 0.2437], ["O", 0.599, 0.3315, 0.884], ["O", 0.6112, 0.6685, 0.8764], ["O", 0.4611, 0.5135, 0.4696], ["O", 0.0966, 0.8509, 0.6429], ["O", 0.0016, 0.3011, 0.6812], ["O", 0.3571, 0.5708, 0.8635], ["Ta", 0.9596, 0.1179, 0.4128], ["Ta", 0.6652, 0.0979, 0.5661], ["O", 0.8997, 0.6861, 0.4749], ["O", 0.7757, 0.3526, 0.7691], ["O", 0.0291, 0.5584, 0.6295], ["Ta", 0.0486, 0.6058, 0.4797], ["O", 0.1325, 0.7544, 0.4364], ["O", 0.102, 0.8857, 0.1272], ["O", 0.286, 0.9805, 0.0264], ["Ta", 0.6152, 0.9953, 0.8797], ["Ta", 0.4478, 0.7931, 0.2945], ["Ta", 0.7865, 0.0887, 0.1251], ["O", 0.2001, 0.3686, 0.0666], ["Ta", 0.7809, 0.7168, 0.8969], ["O", 0.6838, 0.9441, 0.5092], ["O", 0.3601, 0.0057, 0.7017], ["Ta", 0.6143, 0.3545, 0.7005], ["O", 0.4409, 0.7485, 0.4515], ["O", 0.8143, 0.1363, 0.4923], ["O", 0.9343, 0.0606, 0.7689], ["O", 0.5392, 0.9237, 0.268], ["O", 0.312, 0.3277, 0.8803], ["Ta", 0.0709, 0.1667, 0.7311], ["Ta", 0.5231, 0.6425, 0.5653], ["O", 0.9625, 0.6922, 0.2114], ["O", 0.1446, 0.9947, 0.8129], ["O", 0.8826, 0.2195, 0.0652], ["O", 0.2762, 0.7992, 0.8718], ["O", 0.7476, 0.692, 0.0579], ["O", 0.2698, 0.9918, 0.488], ["Sc", 0.9521, 0.8739, 0.2356], ["O", 0.9722, 0.4958, 0.3771], ["Ta", 0.0509, 0.2954, 0.0361], ["O", 0.3355, 0.0842, 0.2367], ["O", 0.9347, 0.8026, 0.8771], ["O", 0.3372, 0.4143, 0.2876], ["O", 0.4249, 0.7441, 0.0317], ["O", 0.2945, 0.4535, 0.6322], ["O", 0.5839, 0.5098, 0.663], ["O", 0.7278, 0.422, 0.0384], ["O", 0.8939, 0.0713, 0.255], ["O", 0.452, 0.0878, 0.8873], ["O", 0.1059, 0.0055, 0.3261], ["Ta", 0.4547, 0.2511, 0.9089], ["Sc", 0.9493, 0.4567, 0.7572], ["Sc", 0.2475, 0.7807, 0.069], ["O", 0.9472, 0.9084, 0.4286], ["O", 0.0958, 0.2187, 0.8918], ["O", 0.6554, 0.0785, 0.7308], ["O", 0.051, 0.0686, 0.5581], ["O", 0.2271, 0.1883, 0.6761], ["O", 0.4596, 0.232, 0.0704], ["O", 0.6029, 0.9712, 0.0514], ["Ta", 0.7962, 0.8158, 0.4814], ["Ta", 0.1939, 0.0281, 0.1771], ["O", 0.6702, 0.7072, 0.5333], ["Ta", 0.263, 0.4592, 0.7914], ["O", 0.8599, 0.8577, 0.6448], ["Ta", 0.4523, 0.7158, 0.8737], ["O", 0.1128, 0.4881, 0.833], ["O", 0.5044, 0.1012, 0.5195], ["O", 0.3261, 0.2608, 0.481], ["O", 0.0184, 0.2556, 0.3831], ["O", 0.7208, 0.8753, 0.8532]]}, "structure_after_r2scan": {"lattice_angstrom": [[11.222, -0.026, 0.287], [-0.026, 11.459, 0.201], [0.287, 0.201, 11.47]], "sites_fractional": [["Sc", 0.4835, 0.046, 0.16], ["Ta", 0.3321, 0.4461, 0.4535], ["Sc", 0.6698, 0.8098, 0.1639], ["Ta", 0.7842, 0.309, 0.9544], ["Ta", 0.3238, 0.1242, 0.5693], ["O", 0.4773, 0.4539, 0.0827], ["O", 0.8508, 0.578, 0.8614], ["Ta", 0.0933, 0.9362, 0.4741], ["O", 0.4561, 0.7217, 0.6824], ["O", 0.8246, 0.892, 0.0829], ["O", 0.1124, 0.1228, 0.1261], ["O", 0.9404, 0.3732, 0.9506], ["O", 0.7161, 0.1381, 0.9453], ["Ta", 0.3108, 0.4508, 0.1208], ["O", 0.193, 0.5364, 0.4712], ["O", 0.5097, 0.9019, 0.8374], ["O", 0.9759, 0.4361, 0.148], ["O", 0.6483, 0.2802, 0.6004], ["O", 0.2946, 0.7899, 0.2173], ["O", 0.2412, 0.5877, 0.0802], ["O", 0.452, 0.3369, 0.7604], ["O", 0.5437, 0.6674, 0.2252], ["Sc", 0.63, 0.5265, 0.1434], ["O", 0.6567, 0.1016, 0.2044], ["Ta", 0.3327, 0.981, 0.8592], ["O", 0.7675, 0.8207, 0.3028], ["Ta", 0.9111, 0.5362, 0.2556], ["Ta", 0.9235, 0.907, 0.7471], ["O", 0.7477, 0.5225, 0.2681], ["O", 0.6092, 0.3322, 0.8998], ["O", 0.6361, 0.6957, 0.8447], ["O", 0.4888, 0.5057, 0.445], ["O", 0.0575, 0.9268, 0.6421], ["O", 0.9987, 0.294, 0.7209], ["O", 0.3827, 0.5811, 0.8544], ["Ta", 0.922, 0.1207, 0.3617], ["Ta", 0.649, 0.1099, 0.5474], ["O", 0.8935, 0.6984, 0.4647], ["O", 0.7852, 0.3711, 0.7855], ["O", 0.001, 0.5733, 0.6478], ["Ta", 0.0418, 0.6158, 0.4993], ["O", 0.1147, 0.7708, 0.4777], ["O", 0.116, 0.8677, 0.0889], ["O", 0.3345, 0.9729, 0.0367], ["Ta", 0.6337, 0.0084, 0.8662], ["Ta", 0.431, 0.7637, 0.2953], ["Ta", 0.7719, 0.056, 0.1011], ["O", 0.1852, 0.3385, 0.129], ["Ta", 0.789, 0.7116, 0.9074], ["O", 0.6761, 0.9593, 0.4982], ["O", 0.3729, 0.0323, 0.6977], ["Ta", 0.6265, 0.3749, 0.7219], ["O", 0.4066, 0.7222, 0.4526], ["O", 0.783, 0.1658, 0.4462], ["O", 0.9391, 0.0646, 0.7983], ["O", 0.5265, 0.893, 0.26], ["O", 0.3235, 0.3649, 0.9469], ["Ta", 0.0746, 0.171, 0.7906], ["Ta", 0.5106, 0.6322, 0.5597], ["O", 0.9615, 0.6843, 0.2082], ["O", 0.1818, 0.0325, 0.8515], ["O", 0.8742, 0.1943, 0.0601], ["O", 0.3012, 0.8166, 0.865], ["O", 0.7279, 0.6712, 0.0613], ["O", 0.2512, 0.0065, 0.4912], ["Sc", 0.9607, 0.8579, 0.199], ["O", 0.9791, 0.4998, 0.3974], ["Ta", 0.0335, 0.2833, 0.0921], ["O", 0.3296, 0.0465, 0.2501], ["O", 0.9467, 0.7889, 0.8587], ["O", 0.3246, 0.4537, 0.2849], ["O", 0.4456, 0.7341, 0.016], ["O", 0.3557, 0.5086, 0.6237], ["O", 0.6054, 0.5222, 0.6595], ["O", 0.7248, 0.396, 0.0706], ["O", 0.8867, 0.03, 0.2272], ["O", 0.4641, 0.1144, 0.8885], ["O", 0.1036, 0.9386, 0.2985], ["Ta", 0.4593, 0.2685, 0.9505], ["Sc", 0.9739, 0.4527, 0.7827], ["Sc", 0.262, 0.761, 0.0466], ["O", 0.9196, 0.9381, 0.436], ["O", 0.0989, 0.231, 0.934], ["O", 0.6605, 0.074, 0.7115], ["O", 0.0492, 0.1106, 0.4581], ["O", 0.2066, 0.1862, 0.6749], ["O", 0.4598, 0.2136, 0.1002], ["O", 0.6175, 0.961, 0.0429], ["Ta", 0.7808, 0.82, 0.4681], ["Ta", 0.2028, 0.9975, 0.1641], ["O", 0.6468, 0.7147, 0.5065], ["Ta", 0.3196, 0.4573, 0.7816], ["O", 0.8256, 0.8487, 0.6387], ["Ta", 0.4696, 0.7305, 0.8549], ["O", 0.1586, 0.4611, 0.7967], ["O", 0.4919, 0.1256, 0.5067], ["O", 0.3226, 0.2882, 0.4942], ["O", 0.971, 0.2418, 0.259], ["O", 0.7553, 0.8992, 0.8525]]}, "run_times": ["r²SCAN and HSE06 on the channel's crystal in our DFT code (8 atoms): 8 s on 16 vCPUs (Intel Xeon).", "melt, quench and vibrations of the glass with PET-MAD, 6 runs (99 atoms): 1,970 to 3,091 s each on 4 vCPUs (AMD EPYC).", "r²SCAN relaxation of the glass in our DFT code, 6 runs (99 atoms): 125 to 1,124 s each on 16 vCPUs (AMD EPYC, Intel Xeon).", "levels of the glass in our DFT code, once with HSE06 and twice with dielectric-dependent PBE0, 6 runs (99 atoms): 198 to 1,037 s each on 16 vCPUs (AMD EPYC, Intel Xeon).", "melt and quench of the insulator on the channel with PET-MAD, 10 runs (279 atoms): 1,355 to 2,240 s each on 16 vCPUs (AMD EPYC).", "r²SCAN relaxation of the stack in our DFT code, 10 runs (375 atoms): 198 to 651 s each on 16 vCPUs (AMD EPYC, Intel Xeon)."]}